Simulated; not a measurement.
{"formula": "MoCoGa", "space_group": "F-43m", "property": "spin–orbit splittings at the band edges", "method": {"name": "r²SCAN with spin–orbit coupling", "program": "dft", "known_error": "In our tests on 11 semiconductors with no atom heavier than tellurium, r²SCAN's split-off energies were typically 5% under the measured ones (in Carrier and Wei, arXiv:cond-mat/0403409), while its gaps are usually too narrow, and its spin splittings have had only one test against measurement (Sakano et al., arXiv:1205.3005)."}, "notes": ["The bands, and so the gap, were made self-consistent with spin–orbit coupling, with no atom moved.", "The remaining notes are on the crystal's structure and ground state.", "r²SCAN puts the magnetic metals Cr, Fe and Co too low in energy beside many of their compounds, so one that has been made can seem unstable, most of all where that element is among its competing phases.", "In an intermetallic compound, boride, carbide or silicide of a transition metal, the gap in r²SCAN can be too wide as well as too narrow."], "caution": "Some of these results are doubtful; see the notes after them.", "structure": {"cell": {"a": 5.581}, "sites": [["Mo", "4a", 0, 0, 0], ["Co", "4c", 0.25, 0.25, 0.25], ["Ga", "4b", 0.5, 0.5, 0.5]], "relaxed_in": "r²SCAN", "starting_structure": "a calculated one from the Alexandria database"}, "values": {"r²SCAN_gap_without_the_coupling_eV": 0.07, "r²SCAN_gap_with_the_coupling_eV": 0.05, "valence_top_at": "W", "conduction_bottom_at": "X", "valence_spin_splitting_meV": 32, "conduction_spin_splitting_meV": 6, "conduction_spin_splitting_coefficient_α_eV_Å": 1.1}, "ground_state": {"method": "r²SCAN", "program": "dft", "energy_above_hull_meV_per_atom": 86, "magnetic_order": "none"}, "notes_on_the_results": {"notes": ["r²SCAN's gap with the coupling, 0.05 eV, is well under HSE06's with spin–orbit coupling, 0.24, which can make the spin splittings many times too large.", "Without the coupling, neither edge is a threefold level that lies clear of the other bands, so no split-off energy is given.", "Spins at the valence edge: the band's two branches lie 32 meV apart. The edge is a valley away from the k-points at which time reversal makes them meet, so it has no linear coefficient.", "Spins at the conduction edge: the band's two branches lie 5.9 meV apart. The edge lies 0.003 Å⁻¹ from X, where time reversal makes them meet, and 1.4 meV lower than the band there. Near X they part by 2αk, with a linear coefficient α of 1.05 eV Å across [1 0 0] and next to nothing along it. The edge's offset is partly in a direction with less splitting, and parts the levels only as 0.003 Å⁻¹ would at the largest α. The spins turn the opposite way to k as k goes round the point, in Dresselhaus's pattern. Their component along any one axis makes up at most 50% of their squared length, with each direction of k weighted by its splitting squared. The points that are equivalent to it, or nearly, have other axes, and over them all the share is 33%. Rashba's pattern makes up 0% of the spins' squared length, with the same weights."]}, "run_times": {"this_property": ["r²SCAN+SOC single point with band energies (3 atoms, 7×7×7 k-mesh, with a search for the band edges over many further k-points): 10 s on 4 vCPUs (Intel Xeon)."]}}